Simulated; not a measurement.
{"formula": "La2FeRhSi4", "space_group": "Amm2", "property": "magnetic ground state among collinear orders", "method": {"name": "r²SCAN", "program": "dft", "known_error": "On metals of V to Ni other than oxides and halides in our tests, it told rightly whether a magnet has a net moment or is an antiferromagnet in 82 of 96, made strong magnets' net moments 14% too large on average, and gave moments to 13 of 22 that have no magnetic order. Its competing phases and elements may have used any of our builds. Put on one zero, their energies agreed within 0.13 meV per atom in nine of ten, but about one magnetic run in fifty ended in another state."}, "notes": ["The moments are spins alone, and a site's is that within a sphere whose radius is about 0.4 of its atom's shortest bond.", "r²SCAN puts the magnetic metals Cr, Fe and Co too low in energy beside many of their compounds, so one that has been made can seem unstable, most of all where that element is among its competing phases.", "Plain r²SCAN's moments in the antiferromagnetic metals that we tested were about right where the measured ones are large, but 1 to 2 μB too high where those are about 2 μB or less. Plain r²SCAN also gives moments, small or large, to many metals that have no magnetic order."], "structure": {"cell": {"a": 4.129, "b": 4.268, "c": 17.142}, "sites": [["La", "2a", 0, 0, 0], ["La", "2b", 0.5, 0, 0.2073], ["Fe", "2a", 0, 0, 0.3539], ["Rh", "2b", 0.5, 0, 0.8547], ["Si", "2a", 0, 0, 0.6404], ["Si", "2a", 0, 0, 0.7885], ["Si", "2b", 0.5, 0, 0.4202], ["Si", "2b", 0.5, 0, 0.5668]], "relaxed_in": "r²SCAN", "starting_structure": "a calculated one from the Open Quantum Materials Database"}, "values": {"magnetic_order": "antiferromagnetic", "kind_of_order_is_decided_in_this_method": true, "net_moment_μB_per_formula_unit": 0.0, "site_moments_μB": {"Fe": [2.25, -2.25]}}, "ground_state": {"method": "r²SCAN", "program": "dft", "energy_above_hull_meV_per_atom": 35}, "notes_on_the_results": {"notes": ["Spins are opposed in all of the Fe–Fe pairs at 4.13 Å and in all at 4.27 Å. The spins form alternating (111) layers, 2.9 Å apart.", "This is the lowest state found from six collinear starts. With the two compared states relaxed and with the full k-points, this state lies 70 meV per Fe below parallel spins."]}}